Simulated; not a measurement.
{"fragment": "MoO2I2", "formula": "MoO2I2", "face": "hexagonal MoSi₂(10-11)", "about": "Part of a network of reactions for the thermal atomic layer deposition of MoSi2 on itself. The slab was cut from the crystal at rev-vdW-DF2's lattice (a = 4.612, c = 6.600 Å), and is 6.8 Å thick, with its lowest 45% of atoms held and Si outermost. In rev-vdW-DF2 it had the lowest surface energy, by only 0.7%, of 24 endings of 6 low-index faces that aren't polar, each in its smallest cell, at chemical potentials midway between those of the film's equilibria with its two neighbouring solids. In rev-vdW-DF2's tests of this slab with Cl, CO and an adatom, a finer k-mesh than the energies' moved an energy of adsorption by up to 0.02 eV (1.5%), a wider cell (where the site was the same) by 0.02 eV (1.3%), and more held layers by 0.03 eV (2.0%), where the percentages are of those energies' mean size. The solid MoSi2 of a cycle's reactions is the usual form, against which this one's static energy is +0.028 eV an atom in rev-vdW-DF2. The film is taken to be this form of the crystal, though it may grow in another, or be amorphous.", "method": "Plane-wave PAW DFT. rev-vdW-DF2 made the structures and vibrations, from starts that learned potentials proposed, and r²SCAN+rVV10, optB88-vdW and RPBE are single points on those structures. optB88-vdW is close kin to rev-vdW-DF2, so their agreement shows little, and RPBE has no dispersion, so it binds large fragments too weakly. A star marks what is adsorbed. Each fragment is alone in its cell on a clean face, where a film that grows is crowded and rough. Energies are electronic, with no zero-point energy unless they say so. The slab is Mo18Si42, with its lowest 27 atoms held, in a cell of 1.07 nm² by 22.5 Å, with a dipole correction. Its k-mesh is 2×2 shifted for structures and 3×3 for energies, which are extrapolated from a Gaussian smearing of 0.2 eV. Each energy had a search for lower electronic states. rev-vdW-DF2's also tested for a magnet, and the other methods have spin only where it found one. Free molecules and solids were relaxed in rev-vdW-DF2 too, in cells and meshes of their own, and each method has one cutoff for them and the slab. Atoms count as bonded within 1.22 times the sum of their covalent radii plus 0.1 Å, and hollows of different stacking aren't told apart. Wavenumbers are with the slab held still, so by the reduced mass the stretch of a bond to one of its atoms is too low, by up to about half where that atom is much the lighter.", "search": "The learned potential PET-MAD relaxed 112 starts, which were made by bringing the free molecule down onto the face, and as that could put its centre on the slab, 72 more that were docked. It then tried 96 changes to the lowest. Another learned potential relaxed 144 more starts. DFT relaxed 2 of the proposed structures.", "known_errors": ["Against 9 binding energies of H, O and small molecules on Ru, Rh and Ir, derived from measurements, the mean absolute error was 0.33 eV (29% of the mean size) in rev-vdW-DF2, 0.49 (43%) in r²SCAN+rVV10, 0.33 (29%) in optB88-vdW and 0.29 (25%) in RPBE. In rev-vdW-DF2, all of them were too strong. RPBE's error is mostly that of NH₃ and two alkanes, which it binds too weakly or not at all. In rev-vdW-DF2, 7 differences between them of over 0.2 eV (0.61 on average) were 25% off, and 100% had the right sign. So rev-vdW-DF2 missed our pass mark (0.2 eV and 25%, with differences under 50% off and 85% right in sign). Trends between faces are barely tested. No measured case had a halogen, a precursor or a large ligand, or was on Mo or a compound.", "In all 26 whole reactions that were checked against tabulated enthalpies (of metal halides, carbonyls and RuO₄), all four methods put the way from the gaseous precursor to the film too far uphill, by a mean 1.6 to 1.9 eV a molecule (47% to 57% of the mean size). Their spread doesn't show this error, and how it's shared among the steps is unknown.", "A random 75 early fragments were searched again, about three times as hard and from another seed. In rev-vdW-DF2 that found a state over 0.1 eV lower (3% of a mean formation energy) in 6 of them, by at most 0.8 eV. The larger ones among them had had about 50 to 65 starts on PET-MAD, where later ones have 112."], "first_starts_that_became_something_else_on_PET-MAD": {"MoO2I* + I*": 27, "MoOI* + I* + O*": 1}, "adsorption_energy_eV": {"reaction": "MoO2I2(g) → MoO2I2*", "rev-vdW-DF2": -3.61, "r²SCAN+rVV10": -4.06, "optB88-vdW": -3.61, "RPBE": -1.69, "range": "2.37 eV, 73% of their mean size (0.45 eV without RPBE)", "signs": "agree"}, "formation_energy_eV": {"reaction": "Mo(solid) + 2 HI(g) + 2 H2O(g) → MoO2I2* + 3 H2(g)", "rev-vdW-DF2": -4.19, "r²SCAN+rVV10": -4.47, "optB88-vdW": -4.52, "RPBE": -2.52, "range": "2.00 eV, 51% of their mean size (0.33 eV without RPBE)", "signs": "agree"}, "desorption": {"about": "Whole, by detailed balance with an ideal gas, assuming that every collision sticks with no barrier, on 15 sites a nm². It may react sooner. The adsorbate's atoms vibrate harmonically on a rigid slab, with imaginary modes and those under 50 cm⁻¹ raised to that, which understates the entropy of what is loosely bound.", "°C": [200, 300, 400], "rev-vdW-DF2_zero_point_change_on_adsorbing_eV": 0.02, "free_energy_of_adsorption_at_10_Pa_eV": {"rev-vdW-DF2": [-2.13, -1.83, -1.53], "r²SCAN+rVV10": [-2.58, -2.28, -1.98], "optB88-vdW": [-2.12, -1.82, -1.53], "RPBE": [-0.21, 0.09, 0.39]}, "log10_rate_constant_per_s": {"rev-vdW-DF2": [-19.0, -12.5, -7.9], "r²SCAN+rVV10": [-23.8, -16.5, -11.3], "optB88-vdW": [-19.0, -12.4, -7.9], "RPBE": [1.4, 4.4, 6.4], "range": [25.2, 20.9, 17.7], "range_without_RPBE": [4.8, 4.1, 3.4]}}, "in_rev-vdW-DF2": {"bonded": "Mo to 2 Mo and 3 Si; I to 1 Si; O to 1 Si; O to 1 Mo and 1 Si", "bonds_to_the_slab_Å": {"Mo1–Si(s)": [2.54, 2.88, 3.1], "Mo1–Mo(s)": [2.89, 2.93], "I3–Si(s)": [2.55], "O4–Si(s)": [1.68], "O5–Si(s)": [1.74], "O5–Mo(s)": [2.15]}, "own_bonds_Å": {"Mo1–I2": 2.7, "Mo1–I3": 3.02, "Mo1–O4": 1.94, "Mo1–O5": 1.97}, "bader_charge_e": -2.07, "bader_charges_e": {"Mo1": 1.25, "I2": -0.35, "I3": -0.35, "O4": -1.31, "O5": -1.31}, "work_function_eV": {"clean": 5.07, "with_it": 4.91}, "d_band_centre_of_the_bonded_atoms_when_clean_eV": -0.19, "largest_move_of_a_slab_atom_Å": 0.49, "wavenumbers_cm-1": "32 33 49 67 88 120 142 179 217 265 326 419 488 597 605", "poses_and_their_eV_above_it_on_the_structures_mesh": [["Mo to 2 Mo and 3 Si; I to 1 Si; O to 1 Si; O to 1 Mo and 1 Si", 0.0], ["Mo to 2 Mo and 3 Si; I to 1 Si (×2); O to 1 Si; O to 1 Mo and 1 Si", 0.16]], "structure_Å": "Mo1 0.00 0.00 0.96; I2 0.65 1.85 2.82; I3 2.12 -1.69 2.29; O4 -0.98 -1.67 0.98; O5 -1.73 0.85 0.54; Mo(s) 0.56 -1.01 -1.74; Mo(s) -0.80 1.82 -1.15; Si(s) -1.54 -2.27 -0.49; Si(s) 1.65 1.30 -0.47; Si(s) 2.45 -1.02 -0.15; Si(s) -3.33 0.34 0.11"}, "run_times": ["a search for a fragment's poses with the learned potential PET-MAD (65 atoms): 796 s on 16 vCPUs (Intel Xeon).", "relaxations with a learned potential, and not DFT (65 atoms): 25 s on one shared H100.", "rev-vdW-DF2 relaxation of a slab, 3 runs (60 to 65 atoms): 35 to 425 s each on 16 vCPUs (Intel Xeon).", "rev-vdW-DF2 single point on a slab, with a search for lower electronic states, 3 runs (60 to 65 atoms): 17 to 202 s each on 16 vCPUs (AMD EPYC).", "r²SCAN+rVV10 single point on a slab, with a search for lower electronic states, 2 runs (60 to 65 atoms): 61 to 154 s each on 16 vCPUs (AMD EPYC, Intel Xeon).", "optB88-vdW single point on a slab, with a search for lower electronic states, 2 runs (60 to 65 atoms): 48 to 101 s each on 16 vCPUs (Intel Xeon).", "RPBE single point on a slab, with a search for lower electronic states, 2 runs (60 to 65 atoms): 34 to 39 s each on 16 vCPUs (Intel Xeon).", "rev-vdW-DF2 force constants of an adsorbate by finite differences in the DFT code (65 atoms): 193 s on 16 vCPUs (AMD EPYC)."]}